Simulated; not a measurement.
{"formula": "H3PO3", "space_group": "Pna2_1", "property": "electric field gradients and quadrupole couplings", "method": {"name": "r²SCAN+rVV10", "program": "dft", "known_error": "In our tests on 74 crystals, 83 quadrupole couplings of various elements lay typically 10% from the measured ones, and within 25% four times in five, though small ones can be far off."}, "notes": ["The gradients are for atoms at rest. Vzz is the tensor's principal value of largest size. A coupling is the size of eQVzz/h, for the isotope's tabulated quadrupole moment Q (Stone, IAEA, INDC(NDS)-0833, 2021). A site's number counts its element's sites in the structure's order.", "Our tests had no ²H. Where water or a CH₃, NH₃ or NH₄ group turns, a measured coupling is an average, and can be far smaller.", "The remaining notes are on the crystal's structure and ground state.", "In a crystal of molecules, the gap in r²SCAN+rVV10 was typically 35 to 45% narrower than by G₀W₀ in our tests."], "caution": "The crystal's structure or ground state is in some doubt; see the notes after the results.", "structure": {"cell": {"a": 7.05, "b": 11.937, "c": 6.6}, "sites": [["H", "4a", 0.0109, 0.1513, 0], ["H", "4a", 0.0361, 0.2339, 0.4462], ["H", "4a", 0.0896, 0.5623, 0.4394], ["H", "4a", 0.1768, 0.9791, 0.7749], ["H", "4a", 0.2077, 0.5977, 0.866], ["H", "4a", 0.1973, 0.3093, 0.734], ["P", "4a", 0.0185, 0.8774, 0.2986], ["P", "4a", 0.0474, 0.623, 0.7513], ["O", "4a", 0.0098, 0.2545, 0.2998], ["O", "4a", 0.0377, -0.0024, 0.77], ["O", "4a", 0.1059, 0.6321, 0.5249], ["O", "4a", 0.0872, 0.2035, 0.6643], ["O", "4a", 0.1031, 0.4635, 0.291], ["O", "4a", 0.2356, 0.8829, 0.2581]], "relaxed_in": "r²SCAN+rVV10", "starting_structure": "a calculated one from the Materials Project"}, "values": {"sites": {"H1": {"Vzz_1e21_V_per_m2": 1.68, "asymmetry": 0.01, "isotope": "2H", "quadrupole_coupling_size_MHz": 0.116, "highest_NQR_line_MHz": 0.088}, "H2": {"Vzz_1e21_V_per_m2": 2.35, "asymmetry": 0.1, "isotope": "2H", "quadrupole_coupling_size_MHz": 0.162, "highest_NQR_line_MHz": 0.126}, "H3": {"Vzz_1e21_V_per_m2": 2.37, "asymmetry": 0.11, "isotope": "2H", "quadrupole_coupling_size_MHz": 0.164, "highest_NQR_line_MHz": 0.128}, "H4": {"Vzz_1e21_V_per_m2": 2.59, "asymmetry": 0.12, "isotope": "2H", "quadrupole_coupling_size_MHz": 0.179, "highest_NQR_line_MHz": 0.14}, "H5": {"Vzz_1e21_V_per_m2": 1.71, "asymmetry": 0.01, "isotope": "2H", "quadrupole_coupling_size_MHz": 0.118, "highest_NQR_line_MHz": 0.089}, "H6": {"Vzz_1e21_V_per_m2": 2.45, "asymmetry": 0.09, "isotope": "2H", "quadrupole_coupling_size_MHz": 0.169, "highest_NQR_line_MHz": 0.131}, "P1": {"Vzz_1e21_V_per_m2": -4.73, "asymmetry": 0.31}, "P2": {"Vzz_1e21_V_per_m2": -3.92, "asymmetry": 0.41}, "O1": {"Vzz_1e21_V_per_m2": 11.1, "asymmetry": 0.69, "Vzz_axis": "at 33° to the line to its nearest atom, an H", "isotope": "17O", "quadrupole_coupling_size_MHz": 6.86, "highest_NQR_line_MHz": 1.91}, "O2": {"Vzz_1e21_V_per_m2": 11.4, "asymmetry": 0.71, "Vzz_axis": "at 33° to the line to its nearest atom, an H", "isotope": "17O", "quadrupole_coupling_size_MHz": 7.07, "highest_NQR_line_MHz": 1.96}, "O3": {"Vzz_1e21_V_per_m2": 11.2, "asymmetry": 0.69, "Vzz_axis": "at 34° to the line to its nearest atom, an H", "isotope": "17O", "quadrupole_coupling_size_MHz": 6.92, "highest_NQR_line_MHz": 1.93}, "O4": {"Vzz_1e21_V_per_m2": 7.73, "asymmetry": 0.26, "Vzz_axis": "towards a neighbouring P", "isotope": "17O", "quadrupole_coupling_size_MHz": 4.78, "highest_NQR_line_MHz": 1.42}, "O5": {"Vzz_1e21_V_per_m2": 8.06, "asymmetry": 0.23, "Vzz_axis": "towards a neighbouring P", "isotope": "17O", "quadrupole_coupling_size_MHz": 4.99, "highest_NQR_line_MHz": 1.48}, "O6": {"Vzz_1e21_V_per_m2": 11.1, "asymmetry": 0.71, "Vzz_axis": "at 33° to the line to its nearest atom, an H", "isotope": "17O", "quadrupole_coupling_size_MHz": 6.9, "highest_NQR_line_MHz": 1.91}}}, "ground_state": {"method": "r²SCAN+rVV10", "program": "dft", "energy_above_hull_meV_per_atom": 6, "magnetic_order": "none"}, "notes_on_the_results": {"notes": ["By Löwdin's projections, O2's p orbital along the axis of Vzz holds 1.46 electrons, and the two across it 1.80 each on average; O3's p orbital along the axis of Vzz holds 1.47 electrons, and the two across it 1.81 each on average; O6's p orbital along the axis of Vzz holds 1.47 electrons, and the two across it 1.81 each on average. These counts move charge from anions to cations, so they compare only between sites with like neighbours, and to about 0.03 electron. In our tests such counts followed large changes of a gradient, but not always those of about 10%.", "The remaining notes are on the crystal's structure and ground state.", "Learned potentials relaxed some other structures of this formula and put them higher, and DFT didn't calculate them, so one may still be lower."]}, "run_times": {"this_property": ["r²SCAN+rVV10 single point with electric field gradients (56 atoms, 72 k-points): 25 s on 16 vCPUs (AMD EPYC).", "r²SCAN+rVV10 single point (56 atoms, 72 k-points): 42 s on 16 vCPUs (AMD EPYC).", "Together these used 18 vCPU-minutes."]}}